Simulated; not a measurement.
{"formula": "Pt7GaGe2Bi2", "space_group": "I4/mmm", "property": "Bader charges", "method": {"name": "r²SCAN, with Bader's analysis of the density", "program": "our DFT code", "known_error": "In our tests on over 100 crystals, our DFT code's and VASP's mean charges of an element differed by 0.01 e in the median, and by about 0.3 e at most, in perchlorates, where our DFT code's match a calculation with all the electrons."}, "notes": ["Sites are numbered by element in the order of the structure's list, and are given only where an element's atoms differ by 0.05 e or more.", "A Bader charge is not an oxidation state: in a salt it's usually smaller, and in an alloy it also counts how the atoms share the space.", "Our own script averages the atoms' charges, and gives any maximum of the density on a bond between two like atoms of a non-metal or metalloid to those atoms.", "Electrons between the atoms, as in an electride, count as an atom's unless the density has a maximum there.", "The values leave out spin–orbit coupling."], "values": {"mean_charges_e": {"Pt": -0.54, "Ga": 0.99, "Ge": 0.69, "Bi": 0.71}, "charges_of_unlike_sites_e": {"Pt1": -0.43, "Pt2": -0.81, "Pt3": -0.43}, "mean_basin_volumes_Å3": {"Pt": 20.3, "Ga": 10.6, "Ge": 16.8, "Bi": 23.8}}, "structure": {"cell": {"a": 3.924, "c": 30.403}, "sites": [["Pt", "2a", 0, 0, 0], ["Pt", "4e", 0, 0, 0.1957], ["Pt", "8g", 0, 0.5, 0.0654], ["Ga", "2b", 0, 0, 0.5], ["Ge", "4e", 0, 0, 0.1158], ["Bi", "4e", 0, 0, 0.2895]], "relaxed_in": "r²SCAN", "starting_structure": "a calculated one from the Alexandria database"}, "ground_state": {"method": "r²SCAN", "program": "our DFT code", "energy_above_hull_meV_per_atom": 87, "magnetic_order": "none"}, "run_times": {"this_property": ["Our DFT code, r²SCAN single point with Bader charges (12 atoms, 400 k-points): 56 s on 4 vCPUs (Intel Xeon)."]}}